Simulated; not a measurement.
{"formula": "SnP2S6", "space_group": "R3", "property": "the gap and the moments in a hybrid functional", "method": {"name": "a hybrid functional, starting from the crystal as relaxed in r²SCAN+rVV10", "program": "dft", "settings": {"hybrid": "B3LYP"}, "run_in": "B3LYP", "as_run": ["The DFT code calculated the crystal as relaxed in r²SCAN+rVV10, with no atom moved, in B3LYP, which has 20% exact exchange at every range, with parameters fitted to molecules."], "in_general": "Bands and any moments are made self-consistent in the hybrid from the ground state's magnetic order, with atoms held and without spin–orbit coupling. The less a crystal screens, the more exact exchange it needs. In our tests against 125 nonmagnetic solids' measured gaps, HSE06 was mostly nearer where PBE0 gave under 5 eV, which averaged 0.5 too wide. PBE0 was nearer above. Beyond 6.5 eV both fell short. The DFT code gives the levels and the moments, and our own scripts find the band edges among them."}, "notes": ["The DFT code calculated the crystal as relaxed in r²SCAN+rVV10, with no atom moved, in B3LYP, which has 20% exact exchange at every range, with parameters fitted to molecules."], "structure": {"cell": {"a": 6.017, "c": 19.484}, "sites": [["Sn", "3a", 0, 0, 0], ["P", "3a", 0, 0, 0.2757], ["P", "3a", 0, 0, 0.3896], ["S", "9b", 0.0122, 0.3393, 0.0845], ["S", "9b", 0.0132, 0.676, 0.9148]], "relaxed_in": "r²SCAN+rVV10", "starting_structure": "a calculated one from the Materials Project"}, "values": {"band_gap_by_B3LYP_in_eV": 2.44}, "notes_on_the_results": {"notes": ["Band gap (B3LYP): 2.44 eV, indirect, from a point near k = (0.68, −0.34, 0.25) to Γ. The least direct gap is 2.68 eV, at a point near k = (0.66, −0.35, 0.21). r²SCAN+rVV10's own gap is 1.56 eV, and its least direct gap is 1.73 eV. Here k is in the reciprocal axes of the conventional cell."]}, "run_times": {"this_calculation": ["B3LYP single point with band energies (9 atoms, 4×4×4 k-mesh, bands at 4 k-points): 19 s on 16 vCPUs (AMD EPYC)."]}}